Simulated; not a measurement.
{"formula": "Dy2TiO5", "space_group": "Pnma", "property": "lattice thermal conductivity", "of": {"temperature_K": 600}, "method": {"name": "the phonons' Boltzmann equation with three-phonon, four-phonon and isotope scattering, and wave-like tunnelling between branches, on forces from r²SCAN", "program": "Our DFT code, phono3py 4.13 and FourPhonon 1.3, with our own scripts for the force constants", "known_error": "In our test of r²SCAN near 300 K on 7 crystals with such strongly damped phonons, it was typically a factor of 1.4 from the measured value, and mostly too low."}, "notes": ["The crystal is taken as perfectly ordered, and any mixing of its elements on one kind of site, as in a solid solution, would usually lower the conductivity, and greatly if their masses differ widely.", "The conductivity is a mean over directions, for the perfect lattice as it is at 0 K, whether or not that survives to this temperature.", "The force constants were fitted to the forces in 46 randomly displaced supercells, with Born charges found by perturbation theory in our DFT code with r²SCAN.", "The strongest bonds set the cubic forces' share, which says little of a loosely held atom.", "The carriers' medians are weighted by the heat that each mode carries, and that of the free path needn't be the product of the other two. These medians follow whichever modes still carry the heat, so more scattering can raise them.", "Branches are counted from the lowest at each wavevector.", "The phonons' mesh has 165 wavevectors, and a listed mode's share of the heat is that of all its equivalent wavevectors together. The modes nearest Γ also stand for the longer waves that the mesh misses, so their shares, and those of the lowest frequencies, depend on the mesh.", "Tunnelling between branches is in the conductivity, and is left out of the shares of the heat and of the medians.", "The 4f levels of Dy, which scatter phonons and hold heat in a real crystal, are left out.", "An element's sites are numbered in the order in which the structure lists them.", "Wavevectors q are in the reciprocal axes of the conventional cell.", "Our tests of these vibrations against measurement had no crystal with a partly filled 4f shell in the core.", "The remaining notes are on the crystal's structure and ground state.", "Dy is calculated as trivalent, with its 4f electrons held in the core, so their moment and levels are left out. Its PAW file is pslibrary's, regenerated with an added f projector that was set by agreement with VASP.", "The gap in r²SCAN is usually too narrow, but the 4f levels that are left out, above all Pr's and Tb's, can really lie inside a wide gap, and make the real one narrower still."], "caution": "Some of these results are doubtful; see the notes after them.", "values": {"conductivity_W_per_m_K": 3.9, "conductivity_by_axis_W_per_m_K": {"a": 3.0, "b": 5.3, "c": 3.4}, "isotopically_pure_conductivity_W_per_m_K": 3.9, "conductivity_in_100_nm_grains_W_per_m_K": 2.9, "conductivity_by_axis_within_one_100_nm_grain_W_per_m_K": {"a": 2.2, "b": 4.0, "c": 2.5}, "frequency_below_which_heat_is_carried_in_100_nm_grains_cm-1": {"50%": 65, "90%": 325}, "percent_of_heat_by_the_lowest_three_branches_in_100_nm_grains": 54, "lattice_thermal_diffusivity_mm2_per_s": 1.4, "isochoric_heat_capacity_MJ_per_m3_K": 2.88, "heat_carriers": {"median_free_path_nm": 32, "median_speed_km_per_s": 2.9, "median_lifetime_ps": 9.7, "percent_of_heat_capacity_that_carries_half_the_heat": 0.45}, "frequency_below_which_heat_is_carried_cm-1": {"50%": 53, "90%": 194}, "percent_of_heat_by_frequency_cm-1": {"0 to 50": 48, "50 to 100": 33, "100 to 150": 6, "150 to 200": 3, "200 to 250": 1, "250 to 300": 1, "300 to 350": 1, "350 to 400": 1, "over 400": 5}, "percent_of_heat_by_branch": {"1": 20, "2": 32, "3": 16, "4": 5, "5": 5, "6": 1, "7 to 96": 22}, "modes_that_carry_the_most_heat": [{"branch": 2, "at": "q = (0, 1/11, 0)", "equivalent_wavevectors": 2, "frequency_cm-1": 32, "speed_km_per_s": 3.7, "lifetime_ps": 69, "percent_of_heat": 6.5}, {"branch": 3, "at": "q = (1/5, 0, 0)", "equivalent_wavevectors": 2, "frequency_cm-1": 36, "speed_km_per_s": 5.4, "lifetime_ps": 35, "percent_of_heat": 4.8}, {"branch": 2, "at": "q = (0, 0, 1/3)", "equivalent_wavevectors": 2, "frequency_cm-1": 37, "speed_km_per_s": 3.4, "lifetime_ps": 45, "percent_of_heat": 4.7}, {"branch": 2, "at": "q = (1/5, 0, 1/3)", "equivalent_wavevectors": 4, "frequency_cm-1": 42, "speed_km_per_s": 3.2, "lifetime_ps": 26, "percent_of_heat": 3.6}, {"branch": 2, "at": "q = (1/5, 1/11, 0)", "equivalent_wavevectors": 4, "frequency_cm-1": 37, "speed_km_per_s": 3.4, "lifetime_ps": 27, "percent_of_heat": 3.5}, {"branch": 3, "at": "q = (0, 1/11, 0)", "equivalent_wavevectors": 2, "frequency_cm-1": 49, "speed_km_per_s": 5.6, "lifetime_ps": 14, "percent_of_heat": 3.0}, {"branch": 1, "at": "q = (1/5, 1/11, 0)", "equivalent_wavevectors": 4, "frequency_cm-1": 33, "speed_km_per_s": 3.0, "lifetime_ps": 28, "percent_of_heat": 2.8}, {"branch": 1, "at": "q = (1/5, 0, 1/3)", "equivalent_wavevectors": 4, "frequency_cm-1": 36, "speed_km_per_s": 2.8, "lifetime_ps": 24, "percent_of_heat": 2.5}], "heat_capacity_weighted_anharmonic_linewidth_percent_of_frequency": 4.6, "cubic_forces_at_classical_thermal_displacements_percent_of_harmonic": 20, "four_phonon_percent_of_heat_carrying_phonons_scattering": 6, "tunnelling_percent_of_conductivity": 19}, "structure": {"cell": {"a": 10.326, "b": 3.681, "c": 11.233}, "sites": [["Dy", "4c", 0.1159, 0.25, 0.2237], ["Dy", "4c", 0.1364, 0.25, 0.5559], ["Ti", "4c", 0.1734, 0.25, 0.8809], ["O", "4c", 0.006, 0.25, 0.846], ["O", "4c", 0.2242, 0.25, 0.043], ["O", "4c", 0.2557, 0.25, 0.7297], ["O", "4c", 0.264, 0.25, 0.3836], ["O", "4c", 0.4937, 0.25, 0.105]], "relaxed_in": "r²SCAN", "starting_structure": "a calculated one from the Materials Project"}, "ground_state": {"method": "r²SCAN", "program": "our DFT code", "energy_above_hull_meV_per_atom": 0, "magnetic_order_without_4f_moments": "none"}, "notes_on_the_results": {"notes": ["The conductivity would be 6% higher without four-phonon scattering, and unchanged in the relaxation-time approximation.", "Our own correction for the longest sound waves, which phono3py's mesh samples poorly, gives 16% of the conductivity.", "The grains' walls are taken to scatter every phonon. The conductivity in grains includes 0.73 W/(m K) of tunnelling, which was calculated again with the walls' scattering added to the modes' widths. The values by axis within one grain include tunnelling.", "Tunnelling isn't calculated again for the mean values without four-phonon scattering and with one isotope of each element, but is held at 0.73 W/(m K).", "By the fitted force constants, the lowest optical mode at Γ is 75 cm⁻¹, with 66% of its kinetic energy on Dy (66% on Dy1), 18% on Ti and 16% on O; and the lowest mode of the waves that double the cell, at q = (0, 0, 1/2), is 45 cm⁻¹, moving the atoms mostly along a, with 73% of its kinetic energy on Dy (38% on Dy1 and 35% on Dy2) and 17% on O. A mode can be low because its atoms are heavy, so these shares needn't show which atom is held most loosely.", "At 600 K its phonons are strongly damped. Heat then also shifts their frequencies, which is left out, and can change the value by a third or more.", "A separate calculation of its harmonic spectrum, by frozen waves, found no imaginary mode at its own wavevectors.", "The remaining notes are on the crystal's structure and ground state.", "Learned potentials relaxed some other structures of this formula and put them higher, and DFT didn't calculate them, so one may still be lower."]}, "run_times": {"this_property": ["Drawing of randomly displaced supercells: 2 s on 4 vCPUs (Intel Xeon).", "Our DFT code, r²SCAN single point, 50 runs: from 12 s (160 atoms, 1 k-point) to 72 s (160 atoms, 2×2×2 k-mesh) on 16 vCPUs, summing to 21 min.", "Our DFT code, r²SCAN DFPT permittivity and Born charges with their ground state (32 atoms, 24 k-points, 128-point k-mesh for the field's response in a reduced basis): 4.5 min on 16 vCPUs (AMD EPYC).", "phono3py and FourPhonon, phonon Boltzmann transport with three-phonon scattering and randomly sampled four-phonon processes, after a fit of force constants to given forces (32 atoms, 165 three-phonon q-points): 8.1 min on 16 vCPUs (AMD EPYC).", "Together these used 8.9 vCPU-hours."]}}